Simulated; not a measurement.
{"series": "Ions by the loss of X from Ru(dmpd)X, in the gas", "what_changes": "the ligand X", "about": "These values are gathered from the members' own records, and the series may have further members that aren't given here. A pair of members is compared in the methods that have both. The methods disagree on it if two put it in opposite orders, each by more than any stated margin, and it's otherwise too close to tell if one is within that margin. Signs are counted likewise. A percentage is null where the mean size is within the margin. Agreement between methods doesn't show that they're right.", "quantities": [{"quantity": "the threshold at 0 K of dissociative attachment, with the electron on what is lost, in eV", "methods_and_checks": ["A threshold is the least energy that an electron has to bring for the parts at rest, with no barrier or resonance calculated, and a negative one means that the step gives out energy. Single points in PySCF, in a triple-zeta basis with diffuse functions (quadruple zeta for CCSD(T)), on ωB97X-D3(BJ) structures, with a shared spin–orbit shift and, unless the value is vertical, zero-point energy. A member may never have been made. Each ion has the lowest form that any start reached. Other isomers weren't searched for, and may lie lower. Thresholds of attachment aren't checked against measurements."], "members": [{"member": "e⁻ + RuCp(dmpd) → Ru(dmpd) + Cp⁻ (X = Cp)", "ωB97M-V": 3.56, "PBE0-D3(BJ)": 3.52, "r²SCAN-D4": 3.52, "B2GP-PLYP-D3(BJ)": 3.9}, {"member": "e⁻ + Ru(MeCp)(dmpd) → Ru(dmpd) + MeCp⁻ (X = MeCp, methylcyclopentadienyl)", "ωB97M-V": 3.73, "PBE0-D3(BJ)": 3.67, "r²SCAN-D4": 3.66, "B2GP-PLYP-D3(BJ)": 4.09}, {"member": "e⁻ + Ru(EtCp)(dmpd) → Ru(dmpd) + EtCp⁻ (X = EtCp, ethylcyclopentadienyl)", "ωB97M-V": 3.72, "PBE0-D3(BJ)": 3.65, "r²SCAN-D4": 3.63, "B2GP-PLYP-D3(BJ)": 4.07}], "agreement": {"margin": 0.05, "all methods": {"on_each_member's_sign": {"agree": 3, "disagree": 0}, "on_each_pair's_order": {"agree": 2, "disagree": 0, "too_close_to_tell": 1}}, "PBE0-D3(BJ) against ωB97M-V": {"on_each_member's_sign": {"agree": 3, "disagree": 0}, "on_each_pair's_order": {"agree": 2, "disagree": 0, "too_close_to_tell": 1}, "mean_difference": -0.0567, "mean_absolute_difference_as_percent_of_the_mean_size": 1.5, "mean_absolute_difference_in_changes_between_members_as_percent_of_their_mean_size": 17.6}, "r²SCAN-D4 against ωB97M-V": {"on_each_member's_sign": {"agree": 3, "disagree": 0}, "on_each_pair's_order": {"agree": 2, "disagree": 0, "too_close_to_tell": 1}, "mean_difference": -0.0667, "mean_absolute_difference_as_percent_of_the_mean_size": 1.8, "mean_absolute_difference_in_changes_between_members_as_percent_of_their_mean_size": 29.4}, "B2GP-PLYP-D3(BJ) against ωB97M-V": {"on_each_member's_sign": {"agree": 3, "disagree": 0}, "on_each_pair's_order": {"agree": 2, "disagree": 0, "too_close_to_tell": 1}, "mean_difference": 0.35, "mean_absolute_difference_as_percent_of_the_mean_size": 9.5, "mean_absolute_difference_in_changes_between_members_as_percent_of_their_mean_size": 11.8}}}, {"quantity": "the threshold at 0 K of dissociative ionisation, in eV", "methods_and_checks": ["A threshold is the least energy that an electron has to bring for the parts at rest, with no barrier or resonance calculated, and a negative one means that the step gives out energy. Single points in PySCF, in a triple-zeta basis with diffuse functions (quadruple zeta for CCSD(T)), on ωB97X-D3(BJ) structures, with a shared spin–orbit shift and, unless the value is vertical, zero-point energy. A member may never have been made. Each ion has the lowest form that any start reached. Other isomers weren't searched for, and may lie lower. The check that follows covers only the members that are marked as within it. On 16 measured thresholds of dissociative ionisation (of halomethanes, three hydrides and three carbonyls), ωB97M-V is off by a mean of 0.25 eV (2.1%), which passes the limit of 3% that was set beforehand, as do its trends."], "members": [{"member": "e⁻ + RuCp(dmpd) → Ru(dmpd)⁺ + Cp + 2 e⁻ (X = Cp)", "ωB97M-V": 10.94, "PBE0-D3(BJ)": 10.8, "r²SCAN-D4": 10.75, "B2GP-PLYP-D3(BJ)": 11.19}, {"member": "e⁻ + Ru(MeCp)(dmpd) → Ru(dmpd)⁺ + MeCp + 2 e⁻ (X = MeCp, methylcyclopentadienyl)", "ωB97M-V": 10.93, "PBE0-D3(BJ)": 10.77, "r²SCAN-D4": 10.71, "B2GP-PLYP-D3(BJ)": 11.2}, {"member": "e⁻ + Ru(EtCp)(dmpd) → Ru(dmpd)⁺ + EtCp + 2 e⁻ (X = EtCp, ethylcyclopentadienyl)", "ωB97M-V": 10.98, "PBE0-D3(BJ)": 10.81, "r²SCAN-D4": 10.74, "B2GP-PLYP-D3(BJ)": 11.25}, {"member": "e⁻ + Ru(dmpd)2 → Ru(dmpd)⁺ + dmpd + 2 e⁻ (X = dmpd, 2,4-dimethylpentadienyl)", "note": "In the reference determinant of B2GP-PLYP-D3(BJ), dmpd is a mixture of spins (⟨S²⟩ is 0.94, against 0.75 for a pure doublet), which makes B2GP-PLYP-D3(BJ) less sure.", "ωB97M-V": 10.32, "PBE0-D3(BJ)": 10.14, "r²SCAN-D4": 10.12, "B2GP-PLYP-D3(BJ)": 10.75}], "agreement": {"margin": 0.05, "all methods": {"on_each_member's_sign": {"agree": 4, "disagree": 0}, "on_each_pair's_order": {"agree": 3, "disagree": 0, "too_close_to_tell": 3}}, "PBE0-D3(BJ) against ωB97M-V": {"on_each_member's_sign": {"agree": 4, "disagree": 0}, "on_each_pair's_order": {"agree": 3, "disagree": 0, "too_close_to_tell": 3}, "mean_difference": -0.162, "mean_absolute_difference_as_percent_of_the_mean_size": 1.5, "mean_absolute_difference_in_changes_between_members_as_percent_of_their_mean_size": 6.5}, "r²SCAN-D4 against ωB97M-V": {"on_each_member's_sign": {"agree": 4, "disagree": 0}, "on_each_pair's_order": {"agree": 3, "disagree": 0, "too_close_to_tell": 3}, "mean_difference": -0.212, "mean_absolute_difference_as_percent_of_the_mean_size": 2.0, "mean_absolute_difference_in_changes_between_members_as_percent_of_their_mean_size": 8.5}, "B2GP-PLYP-D3(BJ) against ωB97M-V": {"on_each_member's_sign": {"agree": 4, "disagree": 0}, "on_each_pair's_order": {"agree": 3, "disagree": 0, "too_close_to_tell": 3}, "mean_difference": 0.305, "mean_absolute_difference_as_percent_of_the_mean_size": 2.8, "mean_absolute_difference_in_changes_between_members_as_percent_of_their_mean_size": 27.1}}}, {"quantity": "the threshold at 0 K of dissociative attachment, with the electron on what remains, in eV", "methods_and_checks": ["A threshold is the least energy that an electron has to bring for the parts at rest, with no barrier or resonance calculated, and a negative one means that the step gives out energy. Single points in PySCF, in a triple-zeta basis with diffuse functions (quadruple zeta for CCSD(T)), on ωB97X-D3(BJ) structures, with a shared spin–orbit shift and, unless the value is vertical, zero-point energy. A member may never have been made. Each ion has the lowest form that any start reached. Other isomers weren't searched for, and may lie lower. Thresholds of attachment aren't checked against measurements."], "members": [{"member": "e⁻ + RuCp(dmpd) → Ru(dmpd)⁻ + Cp (X = Cp)", "ωB97M-V": 4.87, "PBE0-D3(BJ)": 4.68, "r²SCAN-D4": 4.49, "B2GP-PLYP-D3(BJ)": 5.12}, {"member": "e⁻ + Ru(MeCp)(dmpd) → Ru(dmpd)⁻ + MeCp (X = MeCp, methylcyclopentadienyl)", "ωB97M-V": 4.86, "PBE0-D3(BJ)": 4.65, "r²SCAN-D4": 4.45, "B2GP-PLYP-D3(BJ)": 5.13}, {"member": "e⁻ + Ru(EtCp)(dmpd) → Ru(dmpd)⁻ + EtCp (X = EtCp, ethylcyclopentadienyl)", "ωB97M-V": 4.91, "PBE0-D3(BJ)": 4.69, "r²SCAN-D4": 4.49, "B2GP-PLYP-D3(BJ)": 5.19}, {"member": "e⁻ + Ru(dmpd)2 → Ru(dmpd)⁻ + dmpd (X = dmpd, 2,4-dimethylpentadienyl)", "note": "In the reference determinant of B2GP-PLYP-D3(BJ), dmpd is a mixture of spins (⟨S²⟩ is 0.94, against 0.75 for a pure doublet), which makes B2GP-PLYP-D3(BJ) less sure.", "ωB97M-V": 4.25, "PBE0-D3(BJ)": 4.02, "r²SCAN-D4": 3.86, "B2GP-PLYP-D3(BJ)": 4.68}], "agreement": {"margin": 0.05, "all methods": {"on_each_member's_sign": {"agree": 4, "disagree": 0}, "on_each_pair's_order": {"agree": 3, "disagree": 0, "too_close_to_tell": 3}}, "PBE0-D3(BJ) against ωB97M-V": {"on_each_member's_sign": {"agree": 4, "disagree": 0}, "on_each_pair's_order": {"agree": 3, "disagree": 0, "too_close_to_tell": 3}, "mean_difference": -0.213, "mean_absolute_difference_as_percent_of_the_mean_size": 4.5, "mean_absolute_difference_in_changes_between_members_as_percent_of_their_mean_size": 6.5}, "r²SCAN-D4 against ωB97M-V": {"on_each_member's_sign": {"agree": 4, "disagree": 0}, "on_each_pair's_order": {"agree": 3, "disagree": 0, "too_close_to_tell": 3}, "mean_difference": -0.4, "mean_absolute_difference_as_percent_of_the_mean_size": 8.5, "mean_absolute_difference_in_changes_between_members_as_percent_of_their_mean_size": 7.0}, "B2GP-PLYP-D3(BJ) against ωB97M-V": {"on_each_member's_sign": {"agree": 4, "disagree": 0}, "on_each_pair's_order": {"agree": 3, "disagree": 0, "too_close_to_tell": 3}, "mean_difference": 0.307, "mean_absolute_difference_as_percent_of_the_mean_size": 6.5, "mean_absolute_difference_in_changes_between_members_as_percent_of_their_mean_size": 27.6}}}]}